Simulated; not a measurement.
{"formula": "Ni2Mo3O8", "space_group": "P6_3mc", "property": "relaxed structure and ground state", "method": {"name": "PBE", "program": "VASP 6.6.1", "in_general": "The crystal is relaxed with density functional theory in VASP, a plane-wave PAW code, using PBE, a GGA functional, with spin. DFT starts from a learned potential's guess (PET-MAD or PET-OMat) where that lies near the starting structure, and from the starting structure too where the guess goes far. A few collinear magnetic orders are tried wherever a moment survives, and the relaxation keeps the starting symmetry unless such an order lowers it. All this is at 0 K, for perfectly ordered crystals, without zero-point energy, spin–orbit coupling, a Hubbard U or long-range dispersion forces. VASP gives the energies, forces and stresses, and our own optimiser moves the atoms and the cell, with the stress corrected for the finite cutoff."}, "values": {"volume_Å3_per_atom": 11.07, "density_g_per_cm3": 6.15, "formation_energy_eV_per_atom": -1.532, "band_gap_eV": 0.38, "least_direct_gap_eV": 0.46, "magnetic_order": "antiferromagnetic", "net_spin_moment_μB_per_formula_unit": 0.0, "largest_atomic_spin_moment_μB": 1.48}, "structure": {"cell": {"a": 5.777, "c": 9.954}, "sites": [["Ni", "2b", "1/3", "2/3", 0], ["Ni", "2b", "1/3", "2/3", 0.4379], ["Mo", "6c", 0.146, 0.854, 0.7013], ["O", "2a", 0, 0, 0.0604], ["O", "2b", "1/3", "2/3", 0.8043], ["O", "6c", 0.1696, 0.8304, 0.3168], ["O", "6c", 0.4888, 0.5112, 0.5831]], "relaxed_in": "PBE", "starting_structure": "a calculated one from the Materials Cloud three-dimensional crystals database, as copied in the data set Massive Atomic Diversity", "before_relaxation": {"space_group": "P6_3mc", "cell": {"a": 5.716, "c": 9.748}, "sites": [["Ni", "2b", "1/3", "2/3", 0], ["Ni", "2b", "1/3", "2/3", 0.4347], ["Mo", "6c", 0.1466, 0.8534, 0.6994], ["O", "2a", 0, 0, 0.0565], ["O", "2b", "1/3", "2/3", 0.8033], ["O", "6c", 0.1706, 0.8294, 0.3167], ["O", "6c", 0.4892, 0.5108, 0.58]]}}, "notes_on_the_results": {"notes": ["Relaxed Ni₂Mo₃O₈: space group P6_3mc, 26 atoms in the primitive cell, 11.07 Å³ per atom, 6.15 g/cm³", "Neighbours: Ni1 has 4 O (1 at 1.95 and 3 at 1.96 Å) [NiO₄ tetrahedron, angles 104 to 115°]. Ni2 has 6 O (3 at 2.03 and 3 at 2.12 Å) [NiO₆ octahedron, angles 79 to 96°]. Mo has 6 O at 1.96 to 2.14 Å and 2 Mo at 2.53 Å [MoO₆ octahedron, angles 79 to 100°]. O1 has 3 Mo at 2.03 Å. O2 has 1 Ni at 1.95 Å and 3 Mo at 2.14 Å. O3 has 2 Mo at 1.96 Å and 1 Ni at 2.03 Å. O4 has 2 Ni at 1.96 and 2.12 Å and 2 Mo at 2.10 Å. The shortest Ni–Mo distance is 3.22 Å and Ni–Ni 3.39 Å.", "DFT ends in this structure both from the starting structure and from a learned potential's guess.", "Formation energy: −1.532 eV per atom, from ferromagnetic fcc Ni (space group Fm-3m), bcc Mo (space group Im-3m) and O₂ molecules.", "Magnetism: undecided, since the lowest states are too close to rank with confidence. One has a net moment of 2.0 μB per formula unit, and the results here are for another, which is antiferromagnetic, with no net moment. Spins are opposed in 1/3 of the Ni1–Ni2 pairs at 3.39 Å and in none at 4.36 Å. The spins form (100) layers 1.7 to 3.3 Å apart, two up and two down. The moments within atomic spheres, whose radii are about 0.4 of each atom's shortest bond and so grow with it, are Ni1 ±1.44; Ni2 ±1.48; O2 ±0.04; O3 ±0.05; O4 ±0.13 and ±0.01 μB.", "This is the lowest state found from 14 collinear starts. On the structure relaxed from parallel spins, rougher runs with fewer k-points give the states these energies in meV per Ni, by the share of Ni1–Ni2 pairs that are opposed: parallel, 0; this order (1/3 at 3.39 Å and none at 4.38 Å), +1.4; 1/3 at 3.39 Å and all at 4.38 Å, +3.0; none at 3.39 Å and half at 4.38 Å, +3.8; all at 3.39 Å and all at 4.38 Å, +9.0. With each relaxed and with the full k-points, this state lies 5.6 meV per Ni below parallel spins. In the rougher runs, an opposed order at +1.4 meV per Ni has a gap in PBE that is 0.12 eV wider than parallel spins'. The list leaves out further states, from +4.1 up.", "This order strains the crystal by up to 0.2% and shifts atoms by up to 0.10 Å, which is averaged out in the structure above. Before that averaging, Ni2 has 6 O at 1.99 to 2.14 Å.", "Band gap (PBE): 0.38 eV, indirect. The least direct gap is 0.46 eV. That is in the zone of the magnetic cell, which is twice as large as the crystal's primitive cell and folds its bands."]}, "run_times": {"this_calculation": ["The learned potential PET-OMat, first guess at the structure, which DFT may not use (26 atoms): 15 s on 4 vCPUs (AMD EPYC).", "VASP, PBE single point, 23 runs: from 90 s (26 atoms, 48 k-points, spin-polarised, light settings) to 61 min (26 atoms, 18 k-points, spin-polarised, light settings) on 32 vCPUs, summing to 4.4 h.", "The learned potential PET-OMat, finite-difference Hessian to precondition DFT's relaxation, 4 runs: from 12 s (26 atoms) to 23 s (52 atoms) on 4 vCPUs, summing to 65 s.", "VASP, PBE relaxation, 4 runs (spin-polarised): from 7.5 min (26 atoms, 48 k-points, 3 steps) to 2.3 h (26 atoms, 100 k-points, 18 steps) on 32 vCPUs (AMD EPYC), summing to 4.7 h.", "VASP, PBE single point with band energies (52 atoms, 54 k-points, bands at 67 k-points, spin-polarised): 1.8 h on 32 vCPUs (AMD EPYC).", "Together these used 346 vCPU-hours."]}}